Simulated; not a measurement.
{"formula": "Ru2MnGa", "space_group": "P4/mmm", "property": "relaxed structure and formation energy", "method": {"name": "r²SCAN", "program": "dft", "known_error": "On magnetic metals in our tests, it missed measured formation enthalpies by 0.08 eV per atom and volumes by 2% on average. Its competing phases and elements may have used any of our builds. Put on one zero, their energies agreed within 0.13 meV per atom in nine of ten, but about one magnetic run in fifty ended in another state."}, "notes": ["A learned potential took the relaxation's first steps, and DFT finished it. No distortion of lower symmetry was looked for, except any that an order of spins or orbitals brings, so the crystal may be unstable against one.", "The hull is built from a list of measured and predicted phases of these elements, in the same method. Most of those were relaxed by a learned potential and then loosely by DFT, which in a few left the potential's cell as it was.", "In our tests the cohesive energies of 22 transition metals missed by 0.4 eV per atom on average, and a compound carries its elements' errors in proportion.", "The states at the Fermi level are averaged over about 0.1 eV.", "The formation energy is relative to hcp Ru, antiferromagnetic δ-Mn (lower in r²SCAN than its usual form) and α-Ga.", "r²SCAN can give a metal moments that are too large, or that the real one lacks, and can choose the wrong order."], "structure": {"cell": {"a": 4.223, "c": 3.002}, "sites": [["Ru", "2e", 0, 0.5, 0.5], ["Mn", "1a", 0, 0, 0], ["Ga", "1c", 0.5, 0.5, 0]], "relaxed_in": "r²SCAN", "before_relaxation": {"source": "a calculated one from the Open Quantum Materials Database", "space_group": "P4/mmm", "cell": {"a": 4.225, "c": 3.035}, "sites": [["Ru", "2e", 0, 0.5, 0.5], ["Mn", "1a", 0, 0, 0], ["Ga", "1c", 0.5, 0.5, 0]]}}, "values": {"formation_energy_eV_per_atom": -0.289, "energy_above_hull_meV_per_atom": 48, "cohesive_energy_eV_per_atom": 4.95, "band_gap_eV": 0.0, "states_at_fermi_level_per_eV_per_atom": 0.62, "unenhanced_sommerfeld_coefficient_mJ_per_K2_per_mol_of_atoms": 1.47, "density_g_per_cm3": 10.14, "volume_Å3_per_atom": 13.38, "magnetic_order": "antiferromagnetic", "kind_of_order_is_decided_in_this_method": true, "net_moment_μB_per_formula_unit": 0.0, "dimensions_of_bonding": 3, "is_polar": false, "nearest_neighbours_Å": {"Ru–Ga": 2.59, "Ru–Mn": 2.59}, "neighbours": {"Ru": "4 Mn at 2.59 Å, 4 Ga at 2.59 Å and 6 Ru (4 at 2.99 and 2 at 3.00 Å)", "Mn": "8 Ru at 2.59 Å, 4 Ga at 2.99 Å and 2 Mn at 3.00 Å", "Ga": "8 Ru at 2.59 Å, 4 Mn at 2.99 Å and 2 Ga at 3.00 Å"}, "lowest_mixture_of_other_formulas": [{"formula": "MnRu4Ga3", "space_group": "I4/mmm", "share_of_atoms": 0.667, "formation_energy_eV_per_atom": -0.336, "structure_is_from": "Alexandria"}, {"formula": "MnRu", "space_group": "Pm-3m", "share_of_atoms": 0.333, "formation_energy_eV_per_atom": -0.122, "structure_is_by_analogy": true}], "energy_above_that_mixture_meV_per_atom": -25}, "notes_on_the_results": {"notes": ["The crystal lies 48 meV per atom above another structure of this formula, one from the Materials Project in space group Fm-3m. That structure has a formation energy of −0.337 eV per atom and 13.2 Å³ per atom, and is listed with 4 atoms in its primitive cell. On its own mesh of k-points, that structure's gap is zero in r²SCAN."]}, "run_times": {"relaxation_and_ground_state": ["The learned potential PET-OMat, first guess at the structure, which DFT may not use (4 atoms): 5 s on 4 vCPUs (Intel Xeon).", "r²SCAN single point, 11 runs (spin-polarised): from 6 s (4 atoms, 160 k-points) to 35 s (16 atoms, 144 k-points, light settings) on 4 vCPUs (Intel Xeon), summing to 2.4 min.", "r²SCAN single point, 3 runs (spin-polarised): from 9 s (8 atoms, 2,048 k-points) to 14 s (16 atoms, 192 k-points, light settings) on 16 vCPUs, summing to 34 s.", "r²SCAN relaxation (4 atoms, 686 k-points, spin-polarised, 4 steps): 12 s on 4 vCPUs (Intel Xeon).", "r²SCAN relaxation, 3 runs (spin-polarised, 4 steps): from 7 s (8 atoms, 7×7×7 k-mesh) to 46 s (4 atoms, 4,096 k-points) on 16 vCPUs (Intel Xeon), summing to 70 s.", "r²SCAN single point with band energies (8 atoms, 2,048 k-points, bands at 197 k-points, spin-polarised): 11 s on 16 vCPUs (AMD EPYC).", "Together these used 41 vCPU-minutes."]}}